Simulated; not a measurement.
{"formula": "LiCa2Fe2N3", "space_group": "C2/c", "property": "refractive index and optical absorption", "method": {"name": "r²SCAN by independent particles, moved to HSE06's gap, without excitons, local fields, phonons or spin–orbit coupling", "program": "dft", "known_error": "We have no test on magnets, and in our tests on 54 other crystals with direct gaps over 1.2 eV, it missed the refractive index measured below the gap by 3% on average."}, "notes": ["In a magnet one shift for all transitions is crude, and those within an ion's own shell, which colour many such crystals, are missing.", "HSE06 can open a false gap in a magnetic chalcogenide, pnictide or intermetallic compound of V, Cr, Fe, Co or Ni that is really a metal, or make a real gap far too wide: in one of our tests three times the measured one.", "The onsets share the error of HSE06's gap. In our tests on 44 magnetic insulators of 3d metals, HSE06 missed the measured gap, mostly an edge of absorption, by 0.7 eV on average, and was usually too wide.", "Coordinates of k are in the reciprocal axes of the conventional cell.", "The remaining notes are on the crystal's structure and ground state.", "r²SCAN can choose the wrong magnetic order, or give one to a crystal that really has none."], "caution": "Some of these results are doubtful; see the notes after them.", "structure": {"cell": {"a": 6.281, "b": 10.994, "c": 6.323, "beta": 94.3}, "sites": [["Li", "4e", 0, 0.1841, 0.25], ["Ca", "8f", 0.2436, 0.0624, 0.9006], ["Fe", "8f", 0.1267, 0.2973, 0.6069], ["N", "4e", 0, 0.5782, 0.25], ["N", "8f", 0.1378, 0.1335, 0.527]], "relaxed_in": "r²SCAN", "starting_structure": "a calculated one from the Open Quantum Materials Database"}, "values": {"refractive_index_at_long_wavelengths": 2.85, "electronic_permittivity": 8.12, "refractive_index_at_589_nm": 3.44, "refractive_index_at_589_nm_by_polarisation": {"along b": 3.04, "at 43° from c": 3.13, "at 39° from a": 4.06}, "birefringence_at_long_wavelengths": 0.521, "birefringence_at_589_nm": 1.021, "abbe_number": null, "onset_of_direct_absorption_at_1_per_μm_eV": 1.71, "onset_above_band_gap_eV": 0.27, "onset_of_direct_absorption_at_10_per_μm_eV": 2.13, "direct_absorption_at_589_nm_per_μm": 9.3, "efficiency_of_an_ideal_solar_cell_0.5_μm_thick_by_direct_absorption_percent": 23.4}, "ground_state": {"method": "r²SCAN", "program": "dft", "energy_above_hull_meV_per_atom": 0, "magnetic_order": "antiferromagnetic"}, "notes_on_the_results": {"notes": ["Every transition is moved up by 0.80 eV, which makes the least direct gap 1.66 eV, as in HSE06. The band gap in HSE06 is 1.44 eV, and without phonons nothing is absorbed between the two.", "The transition across r²SCAN's least direct gap, at a point near k = (0.43, 0, −0.44), is weak: its Kane energy 2|p|²/m is 0.06 eV, as a mean over polarisations. The first transition at that point whose mean Kane energy is 1 eV or more lies 1.11 eV higher.", "Some polarisation reaches 1 per μm at 1.66 eV, and at 1.80 eV all of them do, a spread of 0.13 eV. The first polarisation lies along b and the last at 16° from a, 90° apart.", "Up to 9 eV, the mean ε₂, smoothed by 0.1 eV, has peaks of 9.3 at 2.8 eV, 10 at 3.9 eV and 5.7 at 6.8 eV.", "Light of 589 nm lies above the direct gap, so the index there is the real part of a complex one, which we haven't tested and which can change fast with the wavelength. The mean index rises by 0.0756 from 656 to 486 nm, for an Abbe number of 32.3, which doesn't count, since the crystal absorbs at or near those wavelengths.", "Sunlight (AM1.5G) offers 31.1 mA/cm² above the band gap of 1.44 eV, of which a film 500 nm thick on a mirror, with no reflection at its front, absorbs 22.3 by direct transitions. With only the radiative loss of a perfect absorber with that gap, a film's efficiency would be 23.4%.", "The remaining notes are on the crystal's structure and ground state.", "Without a U, the gap in r²SCAN of a compound with moments on an open d shell can be several times too narrow."]}, "run_times": {"this_property": ["HSE06 single point with band energies (16 atoms, 36 k-points, bands at 5 k-points, spin-polarised): 69 s on 16 vCPUs (Intel Xeon).", "r²SCAN single point with independent-particle optics (16 atoms, 192 k-points, 158 bands, k·p interpolation between the k-points, spin-polarised): 4.2 min on 16 vCPUs (Intel Xeon).", "r²SCAN single point with independent-particle optics (16 atoms, 192 k-points, 1 k-point for the optics, 61 empty bands, spin-polarised): 2.3 min on 16 vCPUs (Intel Xeon).", "Together these used 2.0 vCPU-hours."]}}